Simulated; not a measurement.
{"formula": "SrF2", "space_group": "Fm-3m", "property": "the elastic constants, and the bulk, shear and Young's moduli", "method": {"name": "small strains, starting from the crystal as relaxed in vdW-DF3-opt2", "program": "VASP 6.6.1", "run_in": "vdW-DF3-opt2", "as_run": ["VASP strained the relaxed crystal, in vdW-DF3-opt2."], "in_general": "The cell is strained slightly along each independent direction, its atoms are relaxed, and the elastic constants are read from the stresses, in the ground state's own method and magnetic order. The moduli are Hill's means for a dense polycrystal at 0 K. They say how a perfect crystal gives at first, and nothing of when it yields or breaks. Our DFT code, VASP or ABINIT gives the forces and stresses, and our own scripts fit the constants to them. Outside our DFT code they also relax the atoms, and they correct VASP's stress for its cutoff."}, "notes": ["VASP strained the relaxed crystal, in vdW-DF3-opt2."], "structure": {"cell": {"a": 5.787}, "sites": [["Sr", "4a", 0, 0, 0], ["F", "8c", 0.25, 0.25, 0.25]], "relaxed_in": "vdW-DF3-opt2", "starting_structure": "a measured one from the Crystallography Open Database"}, "values": {"bulk_modulus_in_GPa": 73, "shear_modulus_in_GPa": 35, "Young's_modulus_in_GPa": 90}, "notes_on_the_results": {"notes": ["Elastic constants in GPa (atoms relaxed under strains of about 1%): C₁₁ = 125, C₁₂ = 47.4, C₄₄ = 32.1.", "A polycrystal, by Hill's mean: bulk modulus 73.4 GPa, shear modulus 34.7 GPa, Young's modulus 89.9 GPa, Poisson's ratio 0.30."]}, "run_times": {"this_calculation": ["The learned potential PET-OMat, finite-difference Hessian to precondition DFT's relaxation, 2 runs (3 atoms): 9 s each on 4 vCPUs (AMD EPYC).", "VASP, vdW-DF3-opt2 relaxation in a fixed cell for the elastic constants, 2 runs (3 atoms, 7×7×7 k-mesh, 2 steps): 31 to 38 s each on 16 vCPUs (AMD EPYC).", "Together these used 20 vCPU-minutes."]}}